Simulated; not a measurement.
{"formula": "Ag7Al3", "space_group": "Pm", "property": "electric field gradients and quadrupole couplings", "method": {"name": "r²SCAN", "program": "dft", "known_error": "In our tests on 74 crystals, 83 quadrupole couplings of various elements lay typically 10% from the measured ones, and within 25% four times in five, though small ones can be far off."}, "notes": ["The gradients are for atoms at rest. Vzz is the tensor's principal value of largest size. A coupling is the size of eQVzz/h, for the isotope's tabulated quadrupole moment Q (Stone, IAEA, INDC(NDS)-0833, 2021). A site's number counts its element's sites in the structure's order.", "The remaining notes are on the crystal's structure and ground state.", "The crystal's structure is within 0.1 Å of space group Amm2."], "caution": "Some of these results are doubtful; see the notes after them.", "values": {"sites": {"Ag1": {"Vzz_1e21_V_per_m2": -1.92, "asymmetry": 0.52}, "Ag2": {"Vzz_1e21_V_per_m2": -0.59, "asymmetry": 0.0}, "Ag3": {"Vzz_1e21_V_per_m2": -1.98, "asymmetry": 0.22}, "Ag4": {"Vzz_1e21_V_per_m2": -2.08, "asymmetry": 0.84}, "Ag5": {"Vzz_1e21_V_per_m2": -2.21, "asymmetry": 0.59}, "Ag6": {"Vzz_1e21_V_per_m2": -1.52, "asymmetry": 0.41}, "Ag7": {"Vzz_1e21_V_per_m2": -1.95, "asymmetry": 0.22}, "Al1": {"Vzz_1e21_V_per_m2": -0.22, "asymmetry": 0.77, "Vzz_axis": "along b", "isotope": "27Al", "quadrupole_coupling_size_MHz": 0.785, "highest_NQR_line_MHz": 0.216}, "Al2": {"Vzz_1e21_V_per_m2": -0.11, "asymmetry": 0.05, "Vzz_axis": "at 84° to its shortest bond (to Ag)", "isotope": "27Al", "quadrupole_coupling_size_MHz": 0.396, "highest_NQR_line_MHz": 0.119}, "Al3": {"Vzz_1e21_V_per_m2": 0.09, "asymmetry": 0.09, "Vzz_axis": "at 72° to its shortest bond (to Ag)", "isotope": "27Al", "quadrupole_coupling_size_MHz": 0.308, "highest_NQR_line_MHz": 0.092}}}, "structure": {"cell": {"a": 4.015, "b": 4.047, "c": 10.428, "beta": 100.92}, "sites": [["Ag", "1a", 0, 0, 0], ["Ag", "1a", 0.1954, 0, 0.3935], ["Ag", "1a", 0.3947, 0, 0.7895], ["Ag", "1a", 0.6009, 0, 0.2025], ["Ag", "1b", 0.2931, 0.5, 0.5852], ["Ag", "1b", 0.4984, 0.5, 0.9968], ["Ag", "1b", 0.8943, 0.5, 0.7884], ["Al", "1a", 0.799, 0, 0.5979], ["Al", "1b", 0.0945, 0.5, 0.1888], ["Al", "1b", 0.6963, 0.5, 0.3943]], "relaxed_in": "r²SCAN", "starting_structure": "a calculated one from the Alexandria database"}, "ground_state": {"method": "r²SCAN", "program": "dft", "energy_above_hull_meV_per_atom": 39, "magnetic_order": "none"}, "notes_on_the_results": {"notes": ["At Al1, a coarser mesh of k-points changes the gradient by 5%.", "At Al2, a coarser mesh of k-points changes the gradient by 9%.", "At Al3, a coarser mesh of k-points changes the gradient by 16%.", "By Löwdin's projections, Al1's p orbital along the axis of Vzz holds 0.84 electrons, and the two across it 0.88 each on average; Al2's p orbital along the axis of Vzz holds 0.83 electrons, and the two across it 0.88 each on average; Al3's p orbital along the axis of Vzz holds 0.83 electrons, and the two across it 0.86 each on average. These counts move charge from anions to cations, so they compare only between sites with like neighbours, and to about 0.03 electron. In our tests an imbalance of under 0.2 electron followed the gradient poorly.", "At Ag1, Ag2, Ag3, Ag4, Ag5, Ag6 and Ag7, a coarser mesh of k-points may change the gradient by up to a quarter, or by 0.04 × 10²¹ V/m² where it is small.", "Where the asymmetry is near 1, Vzz's sign and axis say little.", "The remaining notes are on the crystal's structure and ground state.", "Another structure of this formula, one from Alexandria in space group C2/m, lies 11 meV per atom below the crystal."]}, "run_times": {"this_property": ["r²SCAN single point with electric field gradients, 2 runs (10 atoms): 29 s (1,152 k-points) and 42 s (2,400 k-points) on 16 vCPUs (AMD EPYC).", "r²SCAN single point (10 atoms, 528 k-points): 24 s on 16 vCPUs (AMD EPYC).", "Together these used 25 vCPU-minutes."]}}